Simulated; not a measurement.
{"formula": "SrMn(PO4)2", "space_group": "C2/m", "property": "orbital make-up of the electronic states", "method": {"name": "r²SCAN+U (U = 1.7 eV on Mn), with Löwdin's projections of the states", "program": "our DFT code", "known_error": "In our tests on eleven compounds of Cr to Ni, VASP's U, which acts on other orbitals than our DFT code's, gave the d states 1 to 9 points more of the valence edge, in one made the lowest empty state another band's, and moved the d states' centre up by up to 0.4 eV and the anion's p down by up to 0.6 in the five where those were compared, while another choice of orbitals often changes a share by 10 to 60% of itself."}, "notes": ["Our DFT code projects the states on free atoms' orbitals, made orthogonal by Löwdin's method, and our own script averages over energy, so counts and shares are approximate.", "A shell's centre is the mean energy of the middle 80% of its filled states, over all its element's atoms, and its marks are the means around their 10% and 90% points. Its count includes its share of the bonds, so a formally empty shell has one too.", "What a shell has below the lowest energy that is counted, as in the 2s bands of N, O and F, is left out, so its count can be short.", "Energies are from the valence-band top, and states are counted down to −12 eV. A shell may have gaps between its marks, so its centre is a mean and needn't be a level. Weight in a distant band can pull a mark far out, and the centre too.", "The U lowers the filled states of the shell that it acts on and raises the empty ones, so these figures depend on its size.", "The shares of the highest filled and the lowest empty state are means over any states that are degenerate with them. Those within 0.3 eV can differ, since a flatter band nearby can outweigh that state.", "The rest of the states lies in shells that aren't named, such as most elements' outer s, or in no orbital, as between the atoms. Most metals' empty p shells aren't projected on, so their neighbours' counts and shares take in part of that weight.", "The empty d shell of Sr is projected on for the shares, and not for the counts.", "The d shell of Sr is wide enough to take in part of the neighbours' states, so its weight in the filled states can be too high.", "The remaining notes are on the crystal's structure and ground state.", "In our tests on oxides, the gap in r²SCAN with a U missed measured ones by 0.5 eV on average, and was about as often too wide as too narrow.", "r²SCAN+U can choose the wrong magnetic order, or give one to a crystal that really has none."], "values": {"filled_shells": {"Mn 3d": {"electrons_per_atom": 4.7, "centre_eV": -4.27, "lower_mark_eV": -6.8, "upper_mark_eV": -1.4}, "P 3p": {"electrons_per_atom": 1.0, "centre_eV": -5.03, "lower_mark_eV": -6.7, "upper_mark_eV": -2.3}, "O 2p": {"electrons_per_atom": 5.0, "centre_eV": -2.85, "lower_mark_eV": -6.6, "upper_mark_eV": -0.6}}, "shares_within_0.3_eV_of_the_valence_band_top_percent": {"O 2p": 94, "Mn 3d": 4, "the rest": 1}, "shares_within_0.3_eV_of_the_conduction_band_bottom_percent": {"Mn 3d": 53, "O 2p": 36, "P 3p": 2, "Sr 4d": 1, "the rest": 9}, "shares_of_the_highest_filled_state_percent": {"O 2p": 98, "Mn 3d": 1, "the rest": 1}, "shares_of_the_lowest_empty_state_percent": {"Mn 3d": 55, "O 2p": 34, "P 3p": 2, "Sr 4d": 1, "the rest": 9}}, "structure": {"cell": {"a": 7.866, "b": 5.122, "c": 7.31, "beta": 94.16}, "sites": [["Sr", "2a", 0, 0, 0], ["Mn", "2c", 0, 0, 0.5], ["P", "4i", 0.3686, 0, 0.7062], ["O", "4i", 0.2338, 0, 0.5455], ["O", "4i", 0.3086, 0, 0.8976], ["O", "8j", 0.017, 0.2535, 0.3115]], "relaxed_in": "r²SCAN+U (U = 1.7 eV on Mn)", "starting_structure": "a calculated one from the Open Quantum Materials Database"}, "ground_state": {"method": "r²SCAN+U", "program": "our DFT code", "energy_above_hull_meV_per_atom": 0, "magnetic_order": "antiferromagnetic"}, "run_times": {"this_property": ["Our DFT code, r²SCAN+U single point with density of states, 2 runs (24 atoms, 96 k-points, 768-point k-mesh for the density of states, spin-polarised): 2.0 to 2.8 min each on 16 vCPUs (AMD EPYC).", "Of these, the runs added for the analysis of the shells (methods run: r²SCAN+U) used 33 vCPU-minutes.", "Of these, the runs added for the analysis of the band edges (methods run: r²SCAN+U) used 44 vCPU-minutes.", "A calculation may also rest on runs that weren't added for it."]}}